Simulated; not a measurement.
{"series": "dissociative adsorption, as the crystal changes (reaction: B₂H₆(g) → BH₃* + BH₃(g); face: (001)-2×1; cover of the other sites: Cl; site: the two atoms of one dimer)", "what_changes": "the crystal", "about": "These values are gathered from the members' own records, and the series may have further members that aren't given here. A pair of members is compared in the methods that have both. The methods disagree on it if two put it in opposite orders, each by more than any stated margin, and it's otherwise too close to tell if one is within that margin. Signs are counted likewise. A percentage is null where the mean size is within the margin. Agreement between methods doesn't show that they're right.", "quantities": [{"quantity": "the largest rise on the whole way from the reactants to the products, any desorption included, in eV", "methods_and_checks": ["Plane-wave PAW DFT on slabs in the DFT code, with no zero-point terms. A learned potential proposed the structures, r²SCAN+rVV10 converged them, and any other method is a single point on those. This sort of step missed our check against measurements. Against 3 measured activation energies of hydrides' and HCl's sticking on Si(001) and Ge(001), with zero-point terms added and the lowest of our mechanisms for each, r²SCAN+rVV10 was off by 0.33 eV on average (98% of their mean size), and too low in each. On the same structures the error was 0.26 eV (77%) in HSE06-D3(BJ), 0.21 eV (62%) in rev-vdW-DF2, 0.19 eV (57%) in RPBE. An apparent activation energy of sticking is only a rough measure of the saddle's energy from the gas. RPBE has no dispersion term, so can put a state that dispersion binds, as it does a large adsorbed molecule, far too high. The methods' agreement is therefore also counted without it. A value “on a cluster” is a hybrid's on the slab, corrected to the named method on a cluster that is cut from it, and so isn't independent of that hybrid's."], "members": [{"member": "Ge, at the two atoms of one dimer (bare Ge and bare Ge)", "r²SCAN+rVV10": 1.21, "HSE06-D3(BJ)": 1.31, "rev-vdW-DF2": 1.41, "RPBE": 1.16, "ωB97M-V on a cluster": 1.2}, {"member": "Si, at the two atoms of one dimer (bare Si and bare Si)", "r²SCAN+rVV10": 0.48, "CCSD(T) on a cluster": 0.39, "HSE06-D3(BJ)": 0.52, "rev-vdW-DF2": 0.45, "RPBE": 0.35, "ωB97M-V on a cluster": 0.41}], "agreement": {"margin": 0.03, "all methods but RPBE and ωB97M-V on a cluster and CCSD(T) on a cluster": {"on_each_member's_sign": {"agree": 2, "disagree": 0}, "on_each_pair's_order": {"agree": 1, "disagree": 0}}, "all methods": {"on_each_member's_sign": {"agree": 2, "disagree": 0}, "on_each_pair's_order": {"agree": 1, "disagree": 0}}, "HSE06-D3(BJ) against r²SCAN+rVV10": {"on_each_member's_sign": {"agree": 2, "disagree": 0}, "on_each_pair's_order": {"agree": 1, "disagree": 0}, "mean_difference": 0.07, "mean_absolute_difference_as_percent_of_the_mean_size": 8.3, "mean_absolute_difference_in_changes_between_members_as_percent_of_their_mean_size": 8.2}, "rev-vdW-DF2 against r²SCAN+rVV10": {"on_each_member's_sign": {"agree": 2, "disagree": 0}, "on_each_pair's_order": {"agree": 1, "disagree": 0}, "mean_difference": 0.085, "mean_absolute_difference_as_percent_of_the_mean_size": 13.6, "mean_absolute_difference_in_changes_between_members_as_percent_of_their_mean_size": 31.5}, "RPBE against r²SCAN+rVV10": {"on_each_member's_sign": {"agree": 2, "disagree": 0}, "on_each_pair's_order": {"agree": 1, "disagree": 0}, "mean_difference": -0.09, "mean_absolute_difference_as_percent_of_the_mean_size": 10.7, "mean_absolute_difference_in_changes_between_members_as_percent_of_their_mean_size": 11.0}, "ωB97M-V on a cluster against r²SCAN+rVV10": {"on_each_member's_sign": {"agree": 2, "disagree": 0}, "on_each_pair's_order": {"agree": 1, "disagree": 0}, "mean_difference": -0.04, "mean_absolute_difference_as_percent_of_the_mean_size": 4.7, "mean_absolute_difference_in_changes_between_members_as_percent_of_their_mean_size": 8.2}}}, {"quantity": "the adsorption energy, in eV", "methods_and_checks": ["Plane-wave PAW DFT on slabs in the DFT code, with no zero-point terms. A learned potential proposed the structures, r²SCAN+rVV10 converged them, and any other method is a single point on those. This sort of step missed our check against measurements. Against 3 measured activation energies of hydrides' and HCl's sticking on Si(001) and Ge(001), with zero-point terms added and the lowest of our mechanisms for each, r²SCAN+rVV10 was off by 0.33 eV on average (98% of their mean size), and too low in each. On the same structures the error was 0.26 eV (77%) in HSE06-D3(BJ), 0.21 eV (62%) in rev-vdW-DF2, 0.19 eV (57%) in RPBE. An apparent activation energy of sticking is only a rough measure of the saddle's energy from the gas. RPBE has no dispersion term, so can put a state that dispersion binds, as it does a large adsorbed molecule, far too high. The methods' agreement is therefore also counted without it. A value “on a cluster” is a hybrid's on the slab, corrected to the named method on a cluster that is cut from it, and so isn't independent of that hybrid's."], "members": [{"member": "Ge, at the two atoms of one dimer (bare Ge and bare Ge)", "r²SCAN+rVV10": -0.55, "HSE06-D3(BJ)": -0.59, "rev-vdW-DF2": -0.5, "RPBE": -0.01, "ωB97M-V on a cluster": -0.57}, {"member": "Si, at the two atoms of one dimer (bare Si and bare Si)", "r²SCAN+rVV10": -0.46, "CCSD(T) on a cluster": -0.4, "HSE06-D3(BJ)": -0.53, "rev-vdW-DF2": -0.46, "RPBE": 0.08, "ωB97M-V on a cluster": -0.5}], "agreement": {"margin": 0.03, "all methods but RPBE and ωB97M-V on a cluster and CCSD(T) on a cluster": {"on_each_member's_sign": {"agree": 2, "disagree": 0}, "on_each_pair's_order": {"agree": 1, "disagree": 0}}, "all methods": {"on_each_member's_sign": {"agree": 0, "disagree": 1, "too_close_to_tell": 1}, "on_each_pair's_order": {"agree": 1, "disagree": 0}}, "HSE06-D3(BJ) against r²SCAN+rVV10": {"on_each_member's_sign": {"agree": 2, "disagree": 0}, "on_each_pair's_order": {"agree": 1, "disagree": 0}, "mean_difference": -0.055, "mean_absolute_difference_as_percent_of_the_mean_size": 10.9, "mean_absolute_difference_in_changes_between_members_as_percent_of_their_mean_size": 33.3}, "rev-vdW-DF2 against r²SCAN+rVV10": {"on_each_member's_sign": {"agree": 2, "disagree": 0}, "on_each_pair's_order": {"agree": 1, "disagree": 0}, "mean_difference": 0.025, "mean_absolute_difference_as_percent_of_the_mean_size": 5.0, "mean_absolute_difference_in_changes_between_members_as_percent_of_their_mean_size": 55.6}, "RPBE against r²SCAN+rVV10": {"on_each_member's_sign": {"agree": 0, "disagree": 1, "too_close_to_tell": 1}, "on_each_pair's_order": {"agree": 1, "disagree": 0}, "mean_difference": 0.54, "mean_absolute_difference_as_percent_of_the_mean_size": 106.9, "mean_absolute_difference_in_changes_between_members_as_percent_of_their_mean_size": 0.0}, "ωB97M-V on a cluster against r²SCAN+rVV10": {"on_each_member's_sign": {"agree": 2, "disagree": 0}, "on_each_pair's_order": {"agree": 1, "disagree": 0}, "mean_difference": -0.03, "mean_absolute_difference_as_percent_of_the_mean_size": 5.9, "mean_absolute_difference_in_changes_between_members_as_percent_of_their_mean_size": 22.2}}}, {"quantity": "the reaction energy, in eV", "methods_and_checks": ["Plane-wave PAW DFT on slabs in the DFT code, with no zero-point terms. A learned potential proposed the structures, r²SCAN+rVV10 converged them, and any other method is a single point on those. This sort of step missed our check against measurements. Against 3 measured activation energies of hydrides' and HCl's sticking on Si(001) and Ge(001), with zero-point terms added and the lowest of our mechanisms for each, r²SCAN+rVV10 was off by 0.33 eV on average (98% of their mean size), and too low in each. On the same structures the error was 0.26 eV (77%) in HSE06-D3(BJ), 0.21 eV (62%) in rev-vdW-DF2, 0.19 eV (57%) in RPBE. An apparent activation energy of sticking is only a rough measure of the saddle's energy from the gas. RPBE has no dispersion term, so can put a state that dispersion binds, as it does a large adsorbed molecule, far too high. The methods' agreement is therefore also counted without it. A value “on a cluster” is a hybrid's on the slab, corrected to the named method on a cluster that is cut from it, and so isn't independent of that hybrid's."], "members": [{"member": "Ge, at the two atoms of one dimer (bare Ge and bare Ge)", "r²SCAN+rVV10": 0.66, "HSE06-D3(BJ)": 0.72, "rev-vdW-DF2": 0.91, "RPBE": 1.15, "ωB97M-V on a cluster": 0.63}, {"member": "Si, at the two atoms of one dimer (bare Si and bare Si)", "r²SCAN+rVV10": -0.16, "CCSD(T) on a cluster": -0.16, "HSE06-D3(BJ)": -0.1, "rev-vdW-DF2": -0.02, "RPBE": 0.25, "ωB97M-V on a cluster": -0.2}], "agreement": {"margin": 0.03, "all methods but RPBE and ωB97M-V on a cluster and CCSD(T) on a cluster": {"on_each_member's_sign": {"agree": 1, "disagree": 0, "too_close_to_tell": 1}, "on_each_pair's_order": {"agree": 1, "disagree": 0}}, "all methods": {"on_each_member's_sign": {"agree": 1, "disagree": 1}, "on_each_pair's_order": {"agree": 1, "disagree": 0}}, "HSE06-D3(BJ) against r²SCAN+rVV10": {"on_each_member's_sign": {"agree": 2, "disagree": 0}, "on_each_pair's_order": {"agree": 1, "disagree": 0}, "mean_difference": 0.06, "mean_absolute_difference_as_percent_of_the_mean_size": 14.6, "mean_absolute_difference_in_changes_between_members_as_percent_of_their_mean_size": 0.0}, "rev-vdW-DF2 against r²SCAN+rVV10": {"on_each_member's_sign": {"agree": 1, "disagree": 0, "too_close_to_tell": 1}, "on_each_pair's_order": {"agree": 1, "disagree": 0}, "mean_difference": 0.195, "mean_absolute_difference_as_percent_of_the_mean_size": 47.6, "mean_absolute_difference_in_changes_between_members_as_percent_of_their_mean_size": 13.4}, "RPBE against r²SCAN+rVV10": {"on_each_member's_sign": {"agree": 1, "disagree": 1}, "on_each_pair's_order": {"agree": 1, "disagree": 0}, "mean_difference": 0.45, "mean_absolute_difference_as_percent_of_the_mean_size": 109.8, "mean_absolute_difference_in_changes_between_members_as_percent_of_their_mean_size": 9.8}, "ωB97M-V on a cluster against r²SCAN+rVV10": {"on_each_member's_sign": {"agree": 2, "disagree": 0}, "on_each_pair's_order": {"agree": 1, "disagree": 0}, "mean_difference": -0.035, "mean_absolute_difference_as_percent_of_the_mean_size": 8.5, "mean_absolute_difference_in_changes_between_members_as_percent_of_their_mean_size": 1.2}}}]}